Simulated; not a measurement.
{"formula": "Cs2ThPuS4", "space_group": "P2/m", "property": "magnetic ground state among collinear orders", "method": {"name": "r²SCAN+rVV10", "program": "dft", "known_error": "On compounds of Ce, Yb and the actinides in our tests, it told rightly whether a magnet has a net moment or is an antiferromagnet in 29 of 41, and gave moments to 30 of 43 that have no magnetic order."}, "notes": ["The moments are spins alone, and a site's is that within a sphere whose radius is about 0.4 of its atom's shortest bond.", "A label such as S2 counts that element's sites, in the structure's order.", "The values with spin–orbit coupling rest on a further run, with no atom moved and the spins started along c. All the others leave it out. A small change in an actinide's spin doesn't show that the coupling matters little.", "A partly filled 5f shell has several states in r²SCAN, and a calculation can end in one that is up to 0.1 eV per atom above the lowest, with another gap and another ranking of the magnetic orders. In our tests, r²SCAN's volumes for metals with moments on plutonium ran from 6% too small to 10% too large.", "The moments on plutonium are the spins alone, without the orbital moment, which opposes the spin and is usually as large or larger. The real moments on plutonium, and their order, may be quite different, and in many such metals they vanish. With five 5f electrons plutonium's real moment is about 1 μB at most, and with six it is zero, so a larger spin here doesn't mean a larger real moment.", "DFT can miss strong correlation in the 5f bands of plutonium, so the real states at the Fermi level may be quite different.", "r²SCAN+rVV10 can give a metal moments that are too large, or that the real one lacks, and can choose the wrong order."], "caution": "Some of these results are doubtful; see the notes after them.", "values": {"magnetic_order": "antiferromagnetic", "kind_of_order_is_decided_in_this_method": true, "net_moment_μB_per_formula_unit": 0.0, "site_moments_μB": {"Th": [0.09, -0.09], "Pu": [5.07, -5.07], "S2": [0.03, -0.03]}, "with_spin_orbit": {"sizes_of_spin_moments_μB": {"Pu": 4.86}}, "without_it_on_the_same_k_points": {"sizes_of_spin_moments_μB": {"Pu": 5.07}}, "list_of_orders": [{"order": "the ground state's order (spins opposed in none of the Pu–Pu pairs at 4.19 Å, none at 7.24 Å and all at 8.39 Å)", "energy_meV_per_magnetic_atom": -5.5}, {"order": "spins opposed in none of the Pu–Pu pairs at 4.19 Å, half at 7.24 Å and all at 8.39 Å", "energy_meV_per_magnetic_atom": -4.3}, {"order": "spins opposed in none of the Pu–Pu pairs at 4.19 Å, all at 7.24 Å and half at 8.39 Å", "energy_meV_per_magnetic_atom": -4.2}, {"order": "spins opposed in none of the Pu–Pu pairs at 4.19 Å, half at 7.24 Å and none at 8.39 Å", "energy_meV_per_magnetic_atom": -3.2}, {"order": "parallel spins", "energy_meV_per_magnetic_atom": 0}, {"order": "spins opposed in all of the Pu–Pu pairs at 4.19 Å, all at 7.24 Å and none at 8.39 Å", "energy_meV_per_magnetic_atom": 50}]}, "structure": {"cell": {"a": 7.244, "b": 4.185, "c": 8.391, "beta": 106.66}, "sites": [["Cs", "1a", 0, 0, 0], ["Cs", "1e", 0.5, 0.5, 0], ["Th", "1f", 0, 0.5, 0.5], ["Pu", "1g", 0.5, 0, 0.5], ["S", "2m", 0.2245, 0, 0.6883], ["S", "2n", 0.2634, 0.5, 0.3139]], "relaxed_in": "r²SCAN+rVV10", "starting_structure": "a calculated one from the Alexandria database"}, "ground_state": {"method": "r²SCAN+rVV10", "program": "dft", "energy_above_hull_meV_per_atom": 26}, "notes_on_the_results": {"notes": ["By their coarse meshes of k-points, the list's energies can be several meV off.", "Spins are parallel out to 8.37 Å, and opposed in all of the Pu–Pu pairs at 8.39 Å and in all at 9.38 Å. The spins form alternating (001) layers, 8.0 Å apart.", "This is the lowest state found from 12 collinear starts. The list's distances and energies, per Pu, are from rougher runs with fewer k-points, on the structure relaxed from parallel spins. With the full k-points, and relaxed only where that promised a gain, this state lies 5.0 meV per Pu below parallel spins. Relaxing this order promised next to no gain, so its structure is the one to which the parallel start relaxed. The list leaves out further states, from −3.1 up.", "Spin–orbit coupling takes the ground state's density of states at the Fermi level from 0.40 to 0.66 per eV per atom. So large a change may come from a sharp peak, and is then unreliable."]}}